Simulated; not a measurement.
{"formula": "Zn2NiTeO6", "space_group": "C2/c", "property": "band gap", "method": {"name": "HSE06, without phonons or spin–orbit coupling, but for the values that name the coupling", "program": "dft", "known_error": "In our tests on 44 magnetic insulators of 3d metals, HSE06 missed the measured gap, mostly an edge of absorption, by 0.7 eV on average, and was usually too wide."}, "notes": ["The least direct gap is taken within one spin.", "HSE06's band edges were sought on its k-mesh, at points where the ground state's bands lie at or near their edges, and where its own levels pointed to a narrower gap. So a place that symmetry doesn't fix is usually taken from those bands, and is only rough.", "That is with the moments along c, and is only an estimate, since a magnet's band edges may be other states in the two methods.", "Coordinates of k are in the reciprocal axes of the conventional cell.", "The remaining notes are on the crystal's structure and ground state.", "r²SCAN+U can choose the wrong magnetic order, or give one to a crystal that really has none."], "caution": "The crystal's structure or ground state is in some doubt; see the notes after the results.", "structure": {"cell": {"a": 10.149, "b": 8.578, "c": 5.352, "beta": 111.36}, "sites": [["Zn", "8f", 0.2048, 0.091, 0.3667], ["Ni", "4e", 0, 0.4126, 0.25], ["Te", "4e", 0, 0.7572, 0.25], ["O", "8f", 0.1066, 0.4073, 0.9898], ["O", "8f", 0.1155, 0.087, 0.9783], ["O", "8f", 0.1243, 0.2591, 0.5375]], "relaxed_in": "r²SCAN+U (U = 2.4 eV on Ni)", "starting_structure": "a calculated one from the Alexandria database"}, "values": {"band_gap_eV": 2.23, "gap_type": "indirect", "valence_top_at": "near k = (0.73, 0, 0.06)", "conduction_bottom_at": "Γ", "least_direct_gap_eV": 2.3, "least_direct_gap_at": "Γ", "band_gap_with_spin_orbit_eV": 2.23, "sizes_of_the_largest_moments_within_atomic_spheres_μB": {"Ni": 1.69}}, "ground_state": {"method": "r²SCAN+U", "program": "dft", "energy_above_hull_meV_per_atom": 46, "band_gap_eV": 1.17, "band_gap_with_spin_orbit_eV": 1.17, "magnetic_order": "ferromagnetic", "kind_of_order_is_decided_in_this_method": false}, "notes_on_the_results": {"notes": ["Both edges belong to the majority spin.", "Spin–orbit coupling doesn't change the gap in r²SCAN+U on this structure, and so is taken not to change HSE06's.", "The remaining notes are on the crystal's structure and ground state.", "The magnetic order is undecided, since the lowest states are too close to rank with confidence.", "The gap depends on the order: in r²SCAN+U and on the same k-points, another state, with opposed spins and no net moment, has a gap that is 0.07 eV wider."]}, "run_times": {"this_property": ["HSE06 single point with band energies (20 atoms, 36 k-points, bands at 5 k-points, spin-polarised): 57 s on 16 vCPUs (AMD EPYC)."]}}